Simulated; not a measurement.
{"formula": "LaIrPO", "space_group": "P4/nmm", "property": "orbital make-up of the electronic states", "method": {"name": "r²SCAN, with Löwdin's projections of the states", "program": "our DFT code", "known_error": "In our tests on 61 crystals, our DFT code and VASP agreed within 0.05 eV on a centre and 1 point on a share nine times in ten, but another choice of orbitals often changes a share by 10 to 60% of itself, and typically moves a centre by 0.1 eV, or by 0.3 for an early metal's d and 0.7 for a metal's p."}, "notes": ["Our DFT code projects the states on free atoms' orbitals, made orthogonal by Löwdin's method, and our own script averages over energy, so counts and shares are approximate.", "A shell's centre is the mean energy of the middle 80% of its filled states, over all its element's atoms, and its marks are the means around their 10% and 90% points. Its count includes its share of the bonds, so a formally empty shell has one too.", "What a shell has below the lowest energy that is counted, as in the 2s bands of N, O and F, is left out, so its count can be short.", "Energies are from the Fermi level, and states are counted down to −12 eV. A shell may have gaps between its marks, so its centre is a mean and needn't be a level. Weight in a distant band can pull a mark far out, and the centre too.", "Densities of states are of both spins, and are converged to about 5%, except beside narrow peaks and in dips. Those at the Fermi level are averaged over about 0.1 eV, so beside a steep edge they take in its tail.", "The rest of the states lies in shells that aren't named, such as most elements' outer s, or in no orbital, as between the atoms. Most metals' empty p shells aren't projected on, so their neighbours' counts and shares take in part of that weight.", "The d shell of La is wide enough to take in part of the neighbours' states, so its weight in the filled states and at the Fermi level can be too high.", "The f shell of La is empty in the free atom, so its count is mixed in from other states, and its weight in the filled states and at the Fermi level depends much on the projection.", "These states are calculated without spin–orbit coupling, which would split Ir 5d."], "structure": {"origin_choice": 2, "cell": {"a": 3.999, "c": 8.685}, "sites": [["La", "2c", 0.25, 0.25, 0.3554], ["Ir", "2a", 0.75, 0.25, 0], ["P", "2c", 0.25, 0.25, 0.8534], ["O", "2b", 0.75, 0.25, 0.5]], "relaxed_in": "r²SCAN", "starting_structure": "a calculated one from the Alexandria database"}, "values": {"filled_shells": {"La 5d": {"electrons_per_atom": 1.4, "centre_eV": -4.55, "lower_mark_eV": -6.0, "upper_mark_eV": -1.9}, "La 4f": {"electrons_per_atom": 0.2, "centre_eV": -3.58, "lower_mark_eV": -5.0, "upper_mark_eV": -0.8}, "Ir 5d": {"electrons_per_atom": 7.8, "centre_eV": -4.32, "lower_mark_eV": -6.9, "upper_mark_eV": -2.1}, "P 3p": {"electrons_per_atom": 3.4, "centre_eV": -5.28, "lower_mark_eV": -7.5, "upper_mark_eV": -1.7}, "O 2p": {"electrons_per_atom": 4.6, "centre_eV": -4.33, "lower_mark_eV": -5.2, "upper_mark_eV": -3.4}}, "states_at_the_fermi_level_per_eV_per_atom": 0.26, "mean_states_per_eV_per_atom_in_ranges_from_the_fermi_level": {"−1.5 to 0 eV": 0.15, "−0.3 to 0 eV": 0.22, "0 to 0.3 eV": 0.39, "0 to 1.5 eV": 0.47}, "shares_at_the_fermi_level_percent": {"P 3p": 30, "Ir 5d": 30, "La 5d": 15, "La 4f": 6, "O 2p": 3, "the rest": 16}, "states_at_the_fermi_level_per_eV_per_atom_of_its_element": {"La 5d": 0.16, "La 4f": 0.065, "Ir 5d": 0.31, "P 3p": 0.31, "O 2p": 0.03}}, "ground_state": {"method": "r²SCAN", "program": "our DFT code", "energy_above_hull_meV_per_atom": 0, "magnetic_order": "none"}, "notes_on_the_results": {"notes": ["Within 1.5 eV of the Fermi level the density of states, per eV and atom and averaged over about 0.1 eV, is highest (0.75) at +0.50 eV. It stays above half of that from +0.18 to +1.18 eV. Within 1.5 eV of the Fermi level it is lowest (0.11) at −1.10 eV."]}, "run_times": {"this_property": ["Our DFT code, r²SCAN single point with density of states (8 atoms, 324 k-points, 2,312-point k-mesh for the density of states): 14 s on 16 vCPUs (AMD EPYC)."]}}